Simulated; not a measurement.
{"formula": "Zr3MnGa3Ge2", "space_group": "P-62m", "property": "relaxed structure and formation energy", "method": {"name": "r²SCAN", "program": "dft", "known_error": "On magnetic metals in our tests, it missed measured formation enthalpies by 0.08 eV per atom and volumes by 2% on average. Its competing phases and elements may have used any of our builds. Put on one zero, their energies agreed within 0.13 meV per atom in nine of ten, but about one magnetic run in fifty ended in another state."}, "notes": ["A learned potential took the relaxation's first steps, and DFT finished it. No distortion of lower symmetry was looked for, except any that an order of spins or orbitals brings, so the crystal may be unstable against one.", "The hull is built from a list of measured and predicted phases of these elements, in the same method. Most of those were relaxed by a learned potential and then loosely by DFT, which in a few left the potential's cell as it was.", "In our tests the cohesive energies of 22 transition metals missed by 0.4 eV per atom on average, and a compound carries its elements' errors in proportion.", "The states at the Fermi level are averaged over about 0.1 eV.", "Our list of phases has no other structure of this formula, so none was compared.", "r²SCAN can give a metal moments that are too large, or that the real one lacks, and can choose the wrong order."], "structure": {"cell": {"a": 6.697, "c": 3.969}, "sites": [["Zr", "3f", 0.3964, 0, 0], ["Mn", "1a", 0, 0, 0], ["Ga", "3g", 0.7656, 0, 0.5], ["Ge", "2d", "1/3", "2/3", 0.5]], "relaxed_in": "r²SCAN", "before_relaxation": {"source": "a calculated one from the Alexandria database", "space_group": "P-62m", "cell": {"a": 6.722, "c": 3.99}, "sites": [["Zr", "3f", 0.3923, 0, 0], ["Mn", "1a", 0, 0, 0], ["Ga", "3g", 0.7672, 0, 0.5], ["Ge", "2d", "1/3", "2/3", 0.5]]}}, "values": {"formation_energy_eV_per_atom": -0.511, "energy_above_hull_meV_per_atom": 153, "cohesive_energy_eV_per_atom": 4.58, "band_gap_eV": 0.0, "states_at_fermi_level_per_eV_per_atom": 0.34, "unenhanced_sommerfeld_coefficient_mJ_per_K2_per_mol_of_atoms": 0.81, "density_g_per_cm3": 7.36, "volume_Å3_per_atom": 17.13, "magnetic_order": "antiferromagnetic", "kind_of_order_is_decided_in_this_method": true, "net_moment_μB_per_formula_unit": 0.0, "dimensions_of_bonding": 3, "is_polar": false, "nearest_neighbours_Å": {"Mn–Ga": 2.53, "Ga–Ge": 2.63, "Zr–Mn": 2.65}, "neighbours": {"Zr": "1 Mn at 2.65 Å, 4 Ge at 2.86 Å, 6 Ga (4 at 3.05 and 2 at 3.17 Å) and 4 Zr at 3.56 Å", "Mn": "6 Ga at 2.53 Å and 3 Zr at 2.65 Å", "Ga": "2 Mn at 2.53 Å, 2 Ge at 2.63 Å, 2 Ga at 2.72 Å and 6 Zr (4 at 3.05 and 2 at 3.17 Å)", "Ge": "3 Ga at 2.63 Å and 6 Zr at 2.86 Å"}, "shortest_distances_of_other_pairs_Å": {"Ge–Ge": 3.87, "Mn–Mn": 3.97}, "lowest_mixture_of_other_formulas": [{"formula": "ZrGa2", "space_group": "Imma", "share_of_atoms": 0.444, "formation_energy_eV_per_atom": -0.642, "structure_is_from": "our own calculations"}, {"formula": "ZrMnGe", "space_group": "P-62m", "share_of_atoms": 0.333, "formation_energy_eV_per_atom": -0.711, "structure_is_by_analogy": true}, {"formula": "Zr2GaGe3", "space_group": "Amm2", "share_of_atoms": 0.222, "formation_energy_eV_per_atom": -0.638, "structure_is_by_analogy": true}], "energy_above_that_mixture_meV_per_atom": 153}, "notes_on_the_results": {"notes": ["The formation energy is relative to ω-Zr (lower in r²SCAN than its usual form), antiferromagnetic δ-Mn (lower in r²SCAN than its usual form), α-Ga and diamond Ge.", "The ZrGa₂ in the mixture lies 26 meV per atom below a measured form, which is in space group Cmmm (COD 1522709)."]}, "run_times": {"relaxation_and_ground_state": ["The learned potential PET-OMat, first guess at the structure, which DFT may not use (9 atoms): 8 s on 4 vCPUs (Intel Xeon).", "r²SCAN single point, 11 runs: from 7 s (9 atoms, 243 k-points, light settings) to 40 s (18 atoms, 5×5×5 k-mesh, spin-polarised, light settings) on 4 vCPUs, summing to 3.5 min.", "r²SCAN single point, 4 runs (18 atoms): from 11 s (180 k-points, light settings) to 26 s (300 k-points, spin-polarised) on 16 vCPUs, summing to 70 s.", "r²SCAN relaxation (9 atoms, 360 k-points, 5 steps): 17 s on 4 vCPUs (AMD EPYC).", "r²SCAN relaxation, 2 runs (spin-polarised): 23 s (9 atoms, 243 k-points, 7 steps) and 1.7 min (18 atoms, 128 k-points, 12 steps) on 16 vCPUs.", "r²SCAN single point with band energies (18 atoms, 300 k-points, bands at 139 k-points, spin-polarised): 53 s on 16 vCPUs (AMD EPYC).", "Together these used 82 vCPU-minutes."]}}